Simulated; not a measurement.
{"formula": "C18H36La2O18S6", "space_group": "P-1", "property": "band gap under pressure", "method": {"name": "r²SCAN+rVV10, from cells of slightly less and more volume with the shape and atoms relaxed, at 0 K", "program": "dft", "known_error": "In our tests of r²SCAN on nine mostly stiff crystals without moments, the gap's dE/d ln V was on average 1.0 eV from the measured one and its dE/dP 7 meV per GPa, though a soft crystal's error per GPa can be many times that."}, "notes": ["The remaining notes are on the crystal's structure and ground state.", "The gap in r²SCAN+rVV10 is typically 20 to 30% too narrow, by our tests."], "caution": "Some of these results are doubtful; see the notes after them.", "structure": {"cell": {"a": 8.07, "b": 8.529, "c": 13.413, "alpha": 103.35, "beta": 94.94, "gamma": 116.42}, "sites": [["La", "2i", 0.0405, 0.2734, 0.4967], ["H", "2i", -0.013, 0.3323, 0.9765], ["H", "2i", 0.0157, 0.265, 0.7941], ["H", "2i", 0.0521, 0.2427, 0.0707], ["H", "2i", 0.1793, 0.7022, 0.8287], ["H", "2i", 0.2055, 0.3735, 0.2278], ["H", "2i", 0.2439, 0.2894, 0.7928], ["H", "2i", 0.3217, 0.5468, 0.9878], ["H", "2i", 0.286, 0.8815, 0.7722], ["H", "2i", 0.2897, 0.9092, 0.0049], ["H", "2i", 0.2894, 0.902, 0.3334], ["H", "2i", 0.3385, 0.0908, 0.5654], ["H", "2i", 0.3565, 0.1783, 0.4342], ["H", "2i", 0.3709, 0.045, 0.2686], ["H", "2i", 0.3987, 0.4408, 0.0662], ["H", "2i", 0.4123, 0.9686, 0.6086], ["H", "2i", 0.4438, 0.5396, 0.2777], ["H", "2i", 0.4779, 0.3608, 0.5259], ["H", "2i", 0.469, 0.8865, 0.0771], ["C", "2i", 0.0229, 0.0335, 0.6946], ["C", "2i", 0.099, 0.1929, 0.7942], ["C", "2i", 0.0951, 0.3009, 0.0069], ["C", "2i", 0.2447, 0.5859, 0.3583], ["C", "2i", 0.2345, 0.6154, 0.6812], ["C", "2i", 0.2862, 0.4735, 0.0464], ["C", "2i", 0.3008, 0.5219, 0.2583], ["C", "2i", 0.2886, 0.7608, 0.785], ["C", "2i", 0.4406, 0.9763, 0.0404], ["O", "2i", 0.0211, 0.1248, 0.3016], ["O", "2i", 0.0086, 0.067, 0.6073], ["O", "2i", 0.1236, 0.612, 0.6066], ["O", "2i", 0.1742, 0.6923, 0.3656], ["O", "2i", 0.2729, 0.5219, 0.4303], ["O", "2i", 0.2898, 0.498, 0.6714], ["O", "2i", 0.2995, 0.9766, 0.5837], ["O", "2i", 0.351, 0.254, 0.5008], ["O", "2i", 0.3797, 0.0293, 0.3386], ["S", "2i", 0.0893, 0.112, 0.9083], ["S", "2i", 0.2847, 0.6342, 0.1617], ["S", "2i", 0.4793, 0.1777, 0.143]], "relaxed_in": "r²SCAN+rVV10", "starting_structure": "a measured one from the Crystallography Open Database"}, "values": {"gap_slope_with_pressure_meV_per_GPa": -3.0, "gap_slope_with_log_volume_eV": 0.07, "least_direct_gap_slope_with_log_volume_eV": 0.05, "hydrostatic_bulk_modulus_GPa": 22.8}, "ground_state": {"method": "r²SCAN+rVV10", "program": "dft", "energy_above_hull_meV_per_atom": 95, "band_gap_eV": 3.99, "magnetic_order": "none"}, "notes_on_the_results": {"notes": ["With 2% less and more volume (steps of 0.02 in ln V), and the shape and atoms relaxed, the pressure changes by +0.48 and −0.43 GPa, which is a bulk modulus of 22.8 GPa. Each 1% of volume changes a by 0.58%, b by 0.31% and c by 0.06%, and the angles too.", "The r²SCAN+rVV10 gap changes by −4 meV when squeezed and by −1 meV when stretched, so dE/d ln V is 0.07 eV and dE/dP is −3.0 meV per GPa. The two sides differ, so that slope is rough.", "The least direct gap changes by −4 meV when squeezed and by −2 meV when stretched, so its dE/d ln V is 0.05 eV and its dE/dP is −2.1 meV per GPa. The two sides differ, so that slope is rough.", "A slope of under 1 eV in the volume is within the method's error, so even its sign is unsure.", "The remaining notes are on the crystal's structure and ground state.", "The crystal's relaxation moved far from the starting structure."]}, "run_times": {"this_property": ["r²SCAN+rVV10 relaxation in a fixed cell, 11 runs (80 atoms, 75 k-points): from 30 s (1 step) to 4.2 min (10 steps) on 16 vCPUs, summing to 25 min.", "r²SCAN+rVV10 single point with band energies, 3 runs (80 atoms, bands at 48 k-points): from 27 s to 31 s (both of those: 18 k-points) on 16 vCPUs, summing to 88 s.", "Together these used 7.1 vCPU-hours."]}}